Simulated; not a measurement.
{"formula": "NaEu(CO3)2", "space_group": "Pmc2_1", "property": "relaxed structure and formation energy", "method": {"name": "r²SCAN", "program": "dft", "known_error": "On oxides and halides in our tests, it missed measured formation enthalpies by 0.07 eV per atom and volumes by 1% on average. Its competing phases and elements may have used any of our builds. Put on one zero, their energies agreed within 0.13 meV per atom in nine of ten, but about one magnetic run in fifty ended in another state."}, "notes": ["A learned potential took the relaxation's first steps, and DFT finished it. No distortion of lower symmetry was looked for, except any that an order of spins or orbitals brings, so the crystal may be unstable against one.", "The hull is built from a list of measured and predicted phases of these elements, in the same method. Most of those were relaxed by a learned potential and then loosely by DFT, which in a few left the potential's cell as it was.", "A label such as C1 counts that element's sites, in the structure's order.", "Our list of phases has no other structure of this formula, so none was compared.", "r²SCAN puts Eu's filled 4f levels too high, which narrows the gap of a compound of divalent Eu or closes it, and its volume can be 5% too small. It also binds trivalent Eu too weakly, by about 0.6 eV for each Eu atom beyond its usual error, in our test against measurement.", "Beside the open 4f shell of trivalent Ce, Eu or Yb, the gap in r²SCAN usually opens at the 4f levels, and was 4 to 8 times too narrow in our tests on five oxides.", "r²SCAN can choose the wrong magnetic order, or give one to a crystal that really has none."], "caution": "Some of these results are doubtful; see the notes after them.", "structure": {"cell": {"a": 5.11, "b": 6.359, "c": 6.996}, "sites": [["Na", "2a", 0, 0.0288, 0], ["Eu", "2b", 0.5, 0.3643, 0.3057], ["C", "2a", 0, 0.4729, 0.9724], ["C", "2b", 0.5, 0.082, 0.7166], ["O", "2a", 0, 0.3466, 0.3923], ["O", "2b", 0.5, 0.2658, 0.6412], ["O", "4c", 0.2207, 0.3823, 0.0064], ["O", "4c", 0.2876, 0.0164, 0.2531]], "relaxed_in": "r²SCAN", "before_relaxation": {"source": "a guess, made by putting other elements into another crystal's structure, and relaxing or resizing it with learned potentials", "space_group": "Pmc2_1", "cell": {"a": 5.081, "b": 6.34, "c": 7.024}, "sites": [["Na", "2a", 0, 0.0282, 0], ["Eu", "2b", 0.5, 0.364, 0.3076], ["C", "2a", 0, 0.4704, 0.9733], ["C", "2b", 0.5, 0.0834, 0.7169], ["O", "2a", 0, 0.3494, 0.3898], ["O", "2b", 0.5, 0.2689, 0.6414], ["O", "4c", 0.2225, 0.3802, 0.0083], ["O", "4c", 0.2854, 0.0152, 0.2533]]}}, "values": {"formation_energy_eV_per_atom": -2.125, "energy_above_hull_meV_per_atom": 0, "cohesive_energy_eV_per_atom": 5.68, "band_gap_eV": 0.26, "gap_is_direct": false, "least_direct_gap_eV": 0.45, "density_g_per_cm3": 4.31, "volume_Å3_per_atom": 11.37, "magnetic_order": "ferromagnetic", "kind_of_order_is_decided_in_this_method": true, "net_moment_μB_per_formula_unit": 6.0, "dimensions_of_bonding": 3, "is_polar": true, "nearest_neighbours_Å": {"C–O": 1.28, "Na–O": 2.29, "Eu–O": 2.43}, "neighbours": {"Na": "7 O at 2.29 to 2.52 Å", "Eu": "10 O at 2.43 to 2.63 Å", "C1 and C2": "3 O at 1.28 to 1.29 Å", "O1 and O3": "1 C at 1.28 to 1.29 Å, 1 Na at 2.50 to 2.52 Å and 2 Eu at 2.54 to 2.63 Å", "O2": "1 C at 1.28 Å and 2 Eu at 2.43 and 2.62 Å", "O4": "1 C at 1.28 Å, 2 Na at 2.29 and 2.30 Å and 1 Eu at 2.49 Å"}, "shortest_distances_of_other_pairs_Å": {"Eu–C": 2.91, "Na–Na": 3.52, "Na–Eu": 3.82, "Eu–Eu": 3.9}, "lowest_mixture_of_other_formulas": [{"formula": "Na3Eu(CO3)3", "space_group": "Ama2", "share_of_atoms": 0.533, "formation_energy_eV_per_atom": -2.046, "structure_is_from": "the Materials Project"}, {"formula": "Eu2(CO3)3", "space_group": "C2", "share_of_atoms": 0.467, "formation_energy_eV_per_atom": -2.18, "structure_is_by_analogy": true}], "energy_above_that_mixture_meV_per_atom": -16}, "notes_on_the_results": {"notes": ["Through its 7 O, Na shares edges with 2 Na, 4 Eu and 1 C, and corners with 2 Eu and 5 C. Through its 10 O, Eu shares faces with 2 Eu, edges with 4 Na and 3 C, and corners with 2 Na, 2 Eu and 4 C. Through its 3 O, C1 shares edges with 1 Na and 2 Eu, and corners with 1 Na and 2 Eu. Through its 3 O, C2 shares an edge with 1 Eu, and corners with 4 Na and 2 Eu.", "The formation energy is relative to bcc Na, distorted bcc Eu (antiferromagnetic in r²SCAN), graphite and O₂ molecules.", "The relaxed crystal is itself among the listed phases, one built by analogy with a form of NaSmC₂O₆.", "Its Eu has a moment of about 6 μB, which marks it as trivalent, or nearly so. The real trivalent ion has no moment in its ground state, since its orbital moment, which is left out here, cancels its spin. r²SCAN also puts its one empty majority-spin 4f level at or just above the Fermi level, which closes any real gap or makes it far too narrow.", "The band gap is indirect, from a point near k = (0, 0.22, 0) to the zone-boundary point k = (0.5, 0.5, 0). Both edges of the gap belong to the majority spin. The least direct gap within one spin lies at a point near k = (0.22, 0.38, 0). Here k is in the reciprocal axes of the conventional cell."]}, "run_times": {"relaxation_and_ground_state": ["The learned potential PET-OMat, first guess at the structure, which DFT may not use (20 atoms): 12 s on 4 vCPUs (AMD EPYC).", "r²SCAN single point, 6 runs (20 atoms, spin-polarised): from 24 s (48 k-points, light settings) to 40 s (48 k-points) on 4 vCPUs (Intel Xeon), summing to 2.9 min.", "r²SCAN single point, 15 runs (spin-polarised): from 9 s (40 atoms, 24 k-points, light settings) to 87 s (80 atoms, 40 k-points) on 16 vCPUs, summing to 6.3 min.", "r²SCAN relaxation (20 atoms, 72 k-points, spin-polarised, 7 steps): 13 s on 16 vCPUs (AMD EPYC).", "r²SCAN single point with band energies, 2 runs (20 atoms, 160 k-points, spin-polarised): 13 s (bands at 38 k-points) and 39 s (bands at 133 k-points) on 16 vCPUs.", "Together these used 2.2 vCPU-hours."]}}